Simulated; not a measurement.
{"material": "Im-3m Mo(110) on I4/mcm Hf₂Si(211)", "family": "joints between two conductors", "design": {"substrate": "Hf2Si", "film": "Mo", "fit": 1}, "method": "One abrupt interface between two stoichiometric slabs in vacuum, at 0 K, with the film strained to the substrate. Indices are on the axes of each space group's standard setting. Each crystal was relaxed beforehand in r²SCAN+rVV10 in VASP. The learned potential PET-MAD ranked its faces and endings, and with D3 chose the arrangement, and but for magnetic metals and some other magnets set the film's thinning and inner displacements and each slab's far face, which DFT holds as they are. r²SCAN+rVV10 in our DFT code (PAW, 480 eV, dipole correction) relaxed up to 6 Å on each side of the interface, and the same atoms of each slab alone, for up to three pairs of endings. The values are those of the pair with the highest work of separation less the cost of its two cuts, which is the potential's less what the bare slabs gain in DFT.", "check_against_measurements": {"summary": "The works were compared with published values for 30 pairs. The 6 pairs of solid elements, whose values rest on estimated surface energies, were 0.27 J/m² off (root mean square), but the 24 of a metal on a carbide, nitride or boride, mostly measured as liquid drops and then raised by 28% (the median by which the solid metals' calculated surface energies exceed their liquids' measured surface tensions), were 1.3 J/m² too high on average, and their differences hardly beat predicting none (1.15 against 1.26 J/m²). The work functions of 41 faces, nearly all of elements, were 0.31 eV off, and 0.11 eV too low on average. Works between other compounds, and the distance, are unchecked. About a fifth of the library was added after this comparison: most of its magnets, ordered alloys and semimetals, every crystal of over 24 atoms, and those with Pr, Nd or a noble gas.", "properties": {"work of separation": {"bar": "missed, with an error in a change of 1.18 J/m², against a bar of 0.45 and 1.44 for predicting no change", "least_change_taken_as_resolved": "1.45 J/m²"}, "contact potential": {"bar": "missed, with an error in a change of 0.41 eV, against a bar of 0.30 and 0.82 for predicting no change", "least_change_taken_as_resolved": "0.45 eV"}}}, "warnings": ["Nothing tests how far the two crystals would react in time, or whether this interface could be grown. Other faces, endings or oxygen contents can give very different values."], "substrate": {"formula": "Hf2Si", "space_group": "I4/mcm", "lattice_lengths_A": [6.538, 6.538, 5.157], "face": "(211)", "cells_in_the_ending": 1, "outer_planes_before_relaxing": "HfSi, Hf₂ at 0.6 Å, HfSi at 1.2 Å, HfSi at 2.7 Å", "on_the_relaxed_bare_face": "each element's outermost atom lies at a depth of 0.0 Å for Si and 0.4 Å for Hf", "bare_work_function_eV": 4.25}, "film": {"formula": "Mo", "space_group": "Im-3m", "lattice_lengths_A": [3.149, 3.149, 3.149], "face": "(110)", "cells_in_the_ending": 1, "outer_planes_before_relaxing": "Mo, Mo at 2.2 Å", "note": "The lattice lengths are the unstrained crystal's, and the bare levels the strained film's.", "bare_work_function_eV": 4.63}, "fit": "6 cells of Mo(110) on 1 of Hf₂Si(211), with [1-1-3] along [1-1-1], in 43.3 Å² and 66 atoms; the film is strained by +2.0% and +1.0% in the plane and −1.0% along its normal", "values": {"work_of_separation_J_per_m2": 4.9, "shortest_distance_across_A": 2.48, "contact_potential_eV": 0.38}, "standard_errors": {}, "definitions": {"work_of_separation_J_per_m2": "The energy to part the interface into two relaxed slabs, with the film still strained.", "shortest_distance_across_A": "The shortest distance between an atom of the substrate and one of the film.", "contact_potential_eV": "The film's work function less the substrate's, on the bare faces that join."}, "search": ["the learned potential PET-MAD, with D3's dispersion, relaxed 32 placings, and has a work of separation of 5.16 J/m² for this one", "Hf₂Si ends, before relaxing and in one cell of its face, in HfSi, Hf₂ at 0.6 Å, HfSi at 1.2 Å, HfSi at 2.7 Å"], "other_endings": [], "bonding": "shortest distance across 2.48 Å (Mo–Si, the film's atom first); contacts within 1.17 times their covalent radii and 0.7 Å of both atoms' shortest: Mo–Si 11.5 per nm² at 2.48–2.86 Å, Mo–Hf 27.7 per nm² at 2.60–3.22 Å", "structure": {"cell_A": [[5.293, 0.0, 0.0], [-1.526, 8.186, 0.0], [0.0, 0.0, 38.4]], "symbols": "Si Hf Hf Hf Hf Si Si Hf Hf Hf Hf Si Si Hf Hf Hf Hf Si Si Hf Hf Hf Hf Si Si Hf Hf Hf Hf Si Mo Mo Mo Mo Mo Mo Mo Mo Mo Mo Mo Mo Mo Mo Mo Mo Mo Mo Mo Mo Mo Mo Mo Mo Mo Mo Mo Mo Mo Mo Mo Mo Mo Mo Mo Mo", "substrate_atoms": 30, "positions_from_the_learned_potential_A": [[1.7, 7.6, 7.16], [0.45, 3.17, 7.52], [3.0, 5.22, 7.79], [-1.01, 8.11, 7.88], [3.03, 1.97, 8.23], [0.38, 5.79, 8.34], [4.39, 3.88, 9.73], [1.75, 7.62, 9.96], [0.5, 1.55, 10.26], [1.74, 4.38, 10.4], [-1.01, 6.47, 10.71], [3.14, 2.04, 11.0], [1.88, 0.18, 12.26], [4.52, 3.92, 12.49], [1.75, 6.02, 12.81], [4.53, 0.67, 12.97], [1.76, 2.76, 13.29], [-0.9, 6.5, 13.53], [3.14, 4.65, 14.81], [1.99, 0.19, 15.05], [4.54, 2.29, 15.35], [0.49, 5.13, 15.5], [2.99, 7.23, 15.83], [1.92, 2.79, 16.0], [0.58, 0.89, 17.38], [3.25, 4.68, 17.69], [0.38, 6.69, 17.99], [3.25, 1.48, 18.02], [0.62, 3.46, 18.18], [2.95, 7.27, 18.56], [2.86, 7.35, 31.24], [1.41, 8.03, 29.17], [2.86, 7.35, 26.96], [1.41, 8.04, 24.78], [2.88, 7.36, 22.59], [1.45, 8.03, 20.49], [3.37, 4.62, 31.24], [1.92, 5.3, 29.17], [3.37, 4.62, 26.96], [1.92, 5.3, 24.77], [3.38, 4.6, 22.58], [1.88, 5.35, 20.36], [3.88, 1.89, 31.24], [2.43, 2.58, 29.17], [3.88, 1.89, 26.96], [2.43, 2.58, 24.77], [3.9, 1.88, 22.55], [2.39, 2.64, 20.39], [1.49, 0.53, 31.24], [0.04, 1.21, 29.17], [1.49, 0.53, 26.96], [0.04, 1.22, 24.76], [1.49, 0.55, 22.57], [0.12, 1.15, 20.19], [0.47, 5.98, 31.24], [-0.98, 6.67, 29.17], [0.47, 5.99, 26.96], [-0.98, 6.67, 24.78], [0.5, 5.97, 22.61], [-0.98, 6.64, 20.51], [0.98, 3.26, 31.24], [-0.47, 3.94, 29.17], [0.98, 3.26, 26.96], [-0.47, 3.93, 24.77], [0.98, 3.24, 22.53], [-0.59, 3.98, 20.42]], "relaxed_positions_A": [[1.7, 7.6, 7.16], [0.45, 3.17, 7.52], [3.0, 5.22, 7.79], [-1.01, 8.11, 7.88], [3.03, 1.97, 8.23], [0.38, 5.79, 8.34], [4.39, 3.88, 9.73], [1.75, 7.62, 9.96], [0.5, 1.55, 10.26], [1.74, 4.38, 10.4], [-1.01, 6.47, 10.71], [3.14, 2.04, 11.0], [1.88, 0.18, 12.26], [4.52, 3.92, 12.49], [1.75, 6.02, 12.81], [4.53, 0.67, 12.97], [1.76, 2.76, 13.29], [-0.9, 6.5, 13.53], [3.14, 4.65, 14.81], [1.98, 0.19, 15.05], [4.54, 2.29, 15.37], [0.48, 5.14, 15.5], [3.0, 7.23, 15.82], [1.91, 2.8, 16.0], [0.57, 0.88, 17.38], [3.23, 4.66, 17.68], [0.38, 6.69, 18.0], [3.23, 1.48, 18.05], [0.59, 3.46, 18.19], [2.96, 7.26, 18.55], [2.89, 7.34, 31.26], [1.44, 8.02, 29.19], [2.89, 7.34, 26.98], [1.42, 8.04, 24.79], [2.89, 7.36, 22.62], [1.49, 8.02, 20.49], [3.4, 4.61, 31.26], [1.95, 5.29, 29.19], [3.4, 4.61, 26.98], [1.95, 5.29, 24.78], [3.41, 4.6, 22.6], [1.88, 5.34, 20.38], [3.91, 1.88, 31.26], [2.46, 2.56, 29.19], [3.91, 1.88, 26.98], [2.46, 2.57, 24.78], [3.91, 1.88, 22.58], [2.4, 2.64, 20.43], [1.52, 0.52, 31.26], [0.07, 1.2, 29.19], [1.51, 0.52, 26.98], [0.06, 1.21, 24.77], [1.5, 0.54, 22.61], [0.15, 1.12, 20.2], [0.5, 5.97, 31.26], [-0.95, 6.66, 29.19], [0.5, 5.98, 26.98], [-0.95, 6.66, 24.79], [0.52, 5.97, 22.64], [-0.97, 6.63, 20.53], [1.01, 3.24, 31.26], [-0.44, 3.93, 29.19], [1.01, 3.25, 26.98], [-0.44, 3.92, 24.78], [1.0, 3.23, 22.55], [-0.57, 3.98, 20.46]], "largest_force_eV_per_A": 0.072}, "run_times": ["structure search with the learned potential PET-MAD and D3 (66 atoms): 72 s on 16 vCPUs (Intel Xeon).", "r²SCAN+rVV10 relaxation of a slab in our DFT code, 3 runs (30 to 66 atoms): 35 to 138 s each on 16 vCPUs (Intel Xeon).", "r²SCAN+rVV10 single point of a slab in our DFT code, 3 runs (30 to 66 atoms): 60 to 268 s each on 16 vCPUs (Intel Xeon)."]}